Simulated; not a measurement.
{"material": "amorphous SiO₂/largely crystalline HfO₂ with an oxide layer of 75% Gd and 25% Th", "family": "dipole layers between amorphous silica and largely crystalline hafnia", "design": {"dopant": "Gd", "codopant": "Th", "share": 25}, "added_cations_1e14_per_cm2": {"Gd": 5.44, "Th": 1.81}, "method": "Learned potentials made this structure. NEP89 quenched the two films, and PET-MAD relaxed them, and then, with every mass set to 25 u, melted the middle of the stack at 5000 K, held it at 3200 K for 4.5 ps, cooled it to 1400 K in 9 ps and then to 100 K, and relaxed it. r²SCAN in VASP at 420 eV (PAW, Γ point, dipole correction) then relaxed it for up to 12 steps, towards 0.12 eV/Å. Atoms tagged 0 stayed where the potentials put them, and those tagged 2 moved as one body. A threshold shift is the vacuum step of a blank, which is the same stack with a layer of HfO₂, less this stack's. The learned potential is poor for open 4f shells, so it melted Y in place of Gd, and only the DFT relaxation tells the two apart. There Gd is trivalent, with its 4f electrons held in the core, so their levels are left out of the gap. Our DFT code has no PAW file of Eu, Gd or Yb with 4f in the core, so VASP calculated these cells. The undoped ones are our DFT code's.", "check_against_measurements": "This method missed its check: for six elements, differences between mean shifts were 0.32 V off, where 0.25 was allowed and predicting no change gives 0.44. That supports a large change's direction, and not its size. The other quantities are unchecked. Measured with Gd alone, in other stacks: about −0.35 V from a cap of unknown dose, though +0.11 V without the gate's silicon overlayer (Caraveo-Frescas et al., Applied Physics Letters, 2012). No measured shift was compared for Th.", "limits": "There is no silicon channel, gate metal or fixed charge, and the layer was put at the interface by hand. The potentials have no explicit long-range electrostatics. PET-MAD's energies favour large dipoles more than r²SCAN's do, so it probably exaggerates differences between layers. The slab's free faces can set its gap. The melt's height is fixed by an assumed volume for each oxide, which the added thickness mostly repeats.", "note": "This is one small glass. Its step scatters from glass to glass by 0.6 to 1.2 V, depending on the layer, so only the mean of many is a prediction. A state's shares are of its weight inside VASP's PAW spheres, and another division would give other shares.", "zero_of_the_shifts": "The blank only adds HfO₂ to HfO₂, which should shift nothing, yet its vacuum step lies 0.26 ± 0.05 V from that of the stack with no layer, for an unknown cause. So the zero of these shifts is unsure by about that much, and those from the blank were mostly more negative than the measured ones.", "threshold_shift_of_all_cells_V": {"mean": -0.355, "standard_error": 0.073, "cells": 128, "mean_from_the_stack_with_no_layer": -0.09}, "r2SCAN": {"vacuum_step_hafnia_less_silica_eV": -0.934, "slab_gap_eV": 4.334, "highest_filled_state_shares": {"O": 0.9, "Si": 0.0, "Hf": 0.05, "Gd": 0.03, "Th": 0.02}, "lowest_empty_state_shares": {"O": 0.57, "Si": 0.43, "Hf": 0.0, "Gd": 0.0, "Th": 0.0}, "threshold_shift_V": -0.455, "largest_force_left_eV_per_angstrom": 0.581, "dopants": {"Gd": {"effective_coordination_number": 6.27, "oxygen_bond_angstrom": 2.347, "share_of_its_oxygens_on_Si": 0.41, "share_of_its_oxygens_on_Hf": 0.67}, "Th": {"effective_coordination_number": 6.45, "oxygen_bond_angstrom": 2.376, "share_of_its_oxygens_on_Si": 0.42, "share_of_its_oxygens_on_Hf": 0.58}}, "Si_O_Si_bridges": 42, "oxygens_on_one_Si": 12, "O_O_bonds": 0}, "structure_from_the_learned_potentials": {"cell_angstrom": [10.5, 10.5, 29.0], "elements": "O O O Si O O Si Si O O O O O O Si O O Si Si O O O Si O O Si Si Si Si O O O Si Si O O O O O O O O O Si O Si O O O O O O Si Si Si O Si O Si O Si O O Si O Si Si O O O O O O O Hf O O O Hf O O O Hf O O O O Hf Hf Hf O Hf Hf Hf O Hf Hf O Hf O Hf Hf O O O Hf Hf O O O O O Hf O O O Hf O O O Hf Hf O Hf O Hf Hf O O O O O O O O O Hf O O O O O O O O O Gd O O Gd O Gd Th Gd O O Th O O Gd O O O Gd O", "tags": "001010111011001110000110000011110101011110001100110011000111111100001100212122211211121222112121112111212212211112122212222121111112221122221212111111111111111111111", "positions_angstrom": [[1.993, 1.491, 8.729], [4.124, 2.274, 7.332], [10.202, 6.326, 14.702], [9.264, 4.665, 5.808], [9.485, 1.117, 10.928], [5.684, 2.677, 5.301], [6.298, 10.312, 8.779], [2.888, 5.135, 10.086], [8.943, 2.915, 9.218], [8.797, 4.752, 7.363], [5.132, 0.917, 11.902], [1.524, 5.81, 9.504], [2.145, 7.383, 7.793], [10.11, 0.345, 8.485], [5.732, 4.913, 10.404], [9.468, 9.314, 12.06], [3.392, 2.797, 12.6], [0.971, 0.713, 7.722], [4.201, 2.12, 5.727], [4.209, 0.537, 5.365], [8.827, 8.846, 5.818], [5.446, 3.4, 10.966], [8.93, 1.284, 9.43], [0.707, 1.694, 6.439], [6.186, 9.282, 5.797], [2.077, 8.446, 6.56], [9.853, 7.606, 6.128], [4.667, 9.713, 6.185], [4.957, 2.501, 12.217], [3.437, 7.481, 13.776], [4.407, 5.673, 9.767], [6.834, 4.709, 9.206], [0.854, 7.152, 8.757], [9.067, 6.204, 13.501], [7.365, 2.613, 7.432], [3.091, 3.568, 9.671], [4.688, 10.034, 7.774], [3.567, 9.256, 11.756], [9.606, 6.734, 12.069], [0.344, 8.029, 10.044], [5.725, 2.89, 13.584], [10.065, 7.369, 7.754], [2.804, 2.816, 5.154], [7.881, 3.848, 8.35], [7.258, 0.949, 9.569], [9.49, 0.428, 12.372], [1.689, 9.894, 7.164], [1.978, 3.761, 7.431], [0.842, 3.735, 12.85], [5.905, 9.043, 12.792], [3.549, 8.567, 5.884], [7.71, 10.076, 7.821], [2.682, 8.693, 13.019], [2.395, 4.07, 12.816], [2.926, 2.761, 8.299], [8.186, 3.61, 5.135], [1.425, 3.113, 6.045], [5.692, 9.536, 10.092], [1.259, 0.599, 14.424], [0.38, 0.063, 15.65], [5.092, 9.816, 11.597], [7.839, 7.081, 14.121], [8.792, 4.609, 13.636], [10.423, 8.075, 11.612], [9.304, 6.249, 5.391], [7.235, 2.443, 5.81], [7.643, 9.903, 6.21], [7.726, 0.898, 5.519], [6.186, 5.793, 11.674], [2.795, 5.198, 11.72], [0.268, 4.088, 5.475], [0.856, 7.983, 5.576], [8.46, 4.806, 23.812], [9.739, 8.28, 20.235], [1.916, 3.053, 23.436], [4.682, 6.622, 18.137], [8.457, 1.307, 23.808], [0.444, 10.054, 22.051], [9.83, 8.303, 22.338], [4.158, 1.304, 20.208], [4.345, 8.35, 16.223], [0.442, 3.055, 22.049], [5.862, 8.24, 17.614], [7.309, 8.372, 19.229], [9.678, 4.876, 20.18], [3.167, 10.061, 21.853], [4.612, 8.293, 20.204], [1.916, 10.054, 23.439], [1.916, 6.553, 23.432], [7.167, 6.554, 23.44], [1.017, 4.768, 16.547], [3.645, 3.032, 19.214], [4.582, 8.306, 22.335], [3.497, 9.95, 19.732], [3.21, 8.306, 23.805], [8.573, 9.99, 19.719], [8.379, 6.59, 19.633], [7.206, 4.965, 19.429], [7.163, 3.053, 23.437], [9.73, 9.67, 18.069], [8.093, 2.975, 19.672], [0.428, 4.615, 18.491], [0.767, 1.305, 23.865], [3.932, 1.847, 17.482], [3.21, 4.803, 23.803], [9.83, 1.304, 22.337], [0.303, 4.273, 14.722], [6.019, 8.308, 23.865], [5.692, 3.053, 22.047], [2.097, 10.132, 18.321], [9.431, 1.325, 20.253], [7.652, 1.14, 16.048], [6.005, 1.403, 17.404], [3.169, 6.556, 21.849], [6.276, 3.354, 16.312], [5.695, 6.556, 22.05], [4.578, 1.303, 22.337], [0.769, 4.807, 23.862], [9.783, 6.684, 18.141], [8.418, 10.054, 21.854], [7.165, 10.054, 23.437], [9.828, 4.804, 22.338], [8.46, 8.304, 23.81], [5.913, 4.839, 17.709], [0.769, 8.301, 23.863], [3.418, 6.641, 19.809], [0.8, 8.346, 18.536], [7.575, 0.998, 18.702], [7.185, 6.461, 17.278], [1.714, 3.286, 19.088], [5.086, 0.786, 15.519], [8.417, 6.554, 21.854], [0.445, 6.554, 22.043], [6.018, 4.804, 23.862], [7.16, 8.879, 16.177], [2.133, 8.316, 20.015], [4.581, 4.804, 22.333], [6.016, 1.304, 23.863], [3.163, 3.05, 21.85], [3.209, 1.306, 23.813], [4.247, 4.795, 20.16], [8.414, 3.058, 21.853], [3.915, 4.342, 17.397], [5.696, 10.055, 22.044], [1.481, 7.999, 16.695], [5.068, 5.616, 15.336], [8.861, 7.482, 16.269], [9.332, 3.232, 18.144], [2.591, 4.605, 14.384], [4.076, 3.009, 15.434], [1.849, 6.188, 18.655], [7.728, 2.876, 14.565], [2.962, 6.372, 16.26], [9.618, 1.224, 17.012], [9.775, 2.778, 15.388], [6.02, 2.963, 18.818], [5.581, 6.727, 13.567], [0.412, 0.813, 13.069], [8.238, 0.875, 13.311], [6.715, 10.243, 14.551], [5.04, 10.063, 18.167], [2.244, 1.732, 15.042], [2.41, 9.892, 14.113], [3.206, 10.285, 16.412], [1.274, 8.172, 12.471]]}, "structure_after_r2SCAN": {"cell_angstrom": [10.5, 10.5, 29.0], "elements": "O O O Si O O Si Si O O O O O O Si O O Si Si O O O Si O O Si Si Si Si O O O Si Si O O O O O O O O O Si O Si O O O O O O Si Si Si O Si O Si O Si O O Si O Si Si O O O O O O O Hf O O O Hf O O O Hf O O O O Hf Hf Hf O Hf Hf Hf O Hf Hf O Hf O Hf Hf O O O Hf Hf O O O O O Hf O O O Hf O O O Hf Hf O Hf O Hf Hf O O O O O O O O O Hf O O O O O O O O O Gd O O Gd O Gd Th Gd O O Th O O Gd O O O Gd O", "tags": "001010111011001110000110000011110101011110001100110011000111111100001100212122211211121222112121112111212212211112122212222121111112221122221212111111111111111111111", "positions_angstrom": [[1.993, 1.491, 8.729], [4.124, 2.274, 7.332], [10.614, 6.421, 14.545], [9.264, 4.665, 5.808], [9.664, 1.142, 10.891], [5.684, 2.677, 5.301], [6.351, 10.29, 8.783], [2.931, 5.145, 10.078], [8.938, 2.92, 9.226], [8.797, 4.752, 7.363], [5.134, 0.848, 11.642], [1.551, 5.835, 9.538], [2.145, 7.383, 7.793], [10.11, 0.345, 8.485], [5.772, 4.94, 10.394], [9.71, 9.304, 12.043], [3.518, 2.664, 12.57], [0.971, 0.713, 7.722], [4.201, 2.12, 5.727], [4.209, 0.537, 5.365], [8.827, 8.846, 5.818], [5.485, 3.397, 10.882], [8.977, 1.288, 9.444], [0.707, 1.694, 6.439], [6.186, 9.282, 5.797], [2.077, 8.446, 6.56], [9.853, 7.606, 6.128], [4.667, 9.713, 6.185], [5.073, 2.403, 12.086], [3.639, 7.278, 13.735], [4.442, 5.689, 9.746], [6.854, 4.749, 9.173], [0.854, 7.152, 8.757], [9.322, 6.346, 13.516], [7.365, 2.613, 7.432], [3.11, 3.579, 9.652], [4.688, 10.034, 7.774], [3.771, 9.037, 11.693], [9.724, 6.713, 11.987], [0.403, 8.1, 9.986], [5.931, 2.725, 13.41], [10.065, 7.369, 7.754], [2.804, 2.816, 5.154], [7.881, 3.848, 8.35], [7.326, 0.907, 9.612], [9.762, 0.416, 12.311], [1.689, 9.894, 7.164], [1.978, 3.761, 7.431], [0.951, 3.697, 12.774], [6.142, 9.082, 12.686], [3.549, 8.567, 5.884], [7.71, 10.076, 7.821], [2.88, 8.449, 12.923], [2.528, 3.942, 12.748], [2.926, 2.761, 8.299], [8.186, 3.61, 5.135], [1.425, 3.113, 6.045], [5.811, 9.404, 10.022], [1.381, 0.215, 14.361], [0.17, -0.516, 15.198], [5.234, 9.737, 11.513], [8.239, 7.398, 14.121], [8.935, 4.786, 13.754], [10.577, 8.032, 11.56], [9.304, 6.249, 5.391], [7.235, 2.443, 5.81], [7.643, 9.903, 6.21], [7.726, 0.898, 5.519], [6.278, 5.8, 11.653], [2.904, 5.119, 11.71], [0.268, 4.088, 5.475], [0.856, 7.983, 5.576], [9.148, 4.738, 23.579], [10.406, 8.231, 20.035], [2.604, 2.985, 23.203], [5.109, 6.644, 17.808], [9.146, 1.239, 23.575], [1.132, 9.986, 21.818], [10.519, 8.236, 22.104], [4.847, 1.212, 19.995], [5.495, 8.299, 15.585], [1.13, 2.988, 21.816], [6.575, 8.111, 17.391], [7.939, 8.265, 19.086], [10.332, 4.887, 19.999], [3.855, 9.993, 21.62], [5.258, 8.195, 19.995], [2.604, 9.986, 23.206], [2.605, 6.485, 23.199], [7.855, 6.486, 23.207], [1.382, 4.746, 16.417], [4.221, 2.964, 19.094], [5.27, 8.238, 22.102], [4.146, 9.87, 19.524], [3.899, 8.238, 23.572], [9.18, 9.911, 19.512], [9.012, 6.522, 19.439], [7.859, 4.885, 19.192], [7.851, 2.986, 23.204], [10.39, 9.608, 17.908], [8.641, 2.843, 19.481], [0.974, 4.534, 18.367], [1.456, 1.237, 23.632], [4.42, 1.76, 17.382], [3.899, 4.736, 23.57], [10.518, 1.236, 22.104], [0.514, 4.318, 14.636], [6.707, 8.24, 23.632], [6.38, 2.985, 21.814], [2.671, 10.049, 18.215], [10.037, 1.239, 20.033], [8.026, 1.16, 15.926], [6.47, 1.312, 17.28], [3.857, 6.488, 21.616], [6.63, 3.325, 16.164], [6.383, 6.488, 21.817], [5.266, 1.236, 22.104], [1.458, 4.739, 23.629], [10.357, 6.706, 17.932], [9.106, 9.987, 21.621], [7.854, 9.986, 23.204], [10.516, 4.737, 22.104], [9.149, 8.236, 23.577], [6.412, 4.789, 17.59], [1.458, 8.234, 23.63], [4.037, 6.58, 19.579], [1.452, 8.276, 18.465], [8.112, 0.904, 18.553], [7.621, 6.373, 17.025], [2.302, 3.281, 18.992], [5.511, 0.732, 15.381], [9.105, 6.486, 21.621], [1.133, 6.486, 21.81], [6.706, 4.736, 23.629], [7.955, 9.072, 16.36], [2.8, 8.232, 19.888], [5.27, 4.736, 22.1], [6.704, 1.236, 23.63], [3.852, 2.982, 21.617], [3.897, 1.238, 23.58], [4.955, 4.764, 19.908], [9.102, 2.99, 21.62], [4.379, 4.256, 17.311], [6.385, 9.987, 21.811], [2.205, 8.042, 16.563], [5.218, 5.349, 15.037], [9.778, 7.95, 16.096], [9.904, 3.142, 18.012], [2.731, 4.381, 14.336], [4.472, 2.864, 15.319], [2.381, 6.142, 18.504], [7.975, 2.818, 14.37], [3.325, 6.132, 16.098], [10.048, 1.149, 16.774], [10.084, 2.744, 15.212], [6.581, 2.895, 18.644], [5.933, 6.838, 13.614], [0.722, 0.743, 12.978], [8.51, 0.842, 13.241], [7.167, 9.999, 14.54], [5.529, 9.891, 17.901], [2.234, 1.225, 15.328], [2.609, 9.644, 14.017], [3.734, 10.077, 16.228], [1.47, 7.97, 12.352]]}, "run_times": ["melt and quench of 2 cells with the learned potential PET-MAD, 64 runs (165 atoms): 2,091 to 6,829 s each on 4 vCPUs (AMD EPYC, Intel Xeon).", "r²SCAN relaxation in VASP, 128 runs (165 atoms): 1,042 to 4,880 s each on 16 vCPUs (AMD EPYC, Intel Xeon).", "HSE06 single point in VASP, 4 runs (165 atoms): 1,781 to 2,546 s each on 16 vCPUs (AMD EPYC)."]}